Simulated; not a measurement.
{"formula": "CdCr2(P2O7)2", "space_group": "P-1", "property": "orbital make-up of the electronic states", "method": {"name": "r²SCAN+U (U = 1 eV on Cr), with Löwdin's projections of the states", "program": "our DFT code", "known_error": "In our tests on eleven compounds of Cr to Ni, VASP's U, which acts on other orbitals than our DFT code's, gave the d states 1 to 9 points more of the valence edge, in one made the lowest empty state another band's, and moved the d states' centre up by up to 0.4 eV and the anion's p down by up to 0.6 in the five where those were compared, while another choice of orbitals often changes a share by 10 to 60% of itself."}, "notes": ["Our DFT code projects the states on free atoms' orbitals, made orthogonal by Löwdin's method, and our own script averages over energy, so counts and shares are approximate.", "A shell's centre is the mean energy of the middle 80% of its filled states, over all its element's atoms, and its marks are the means around their 10% and 90% points. Its count includes its share of the bonds, so a formally empty shell has one too.", "What a shell has below the lowest energy that is counted, as in the 2s bands of N, O and F, is left out, so its count can be short.", "In our tests against measurement (in arXiv:1505.05245 and arXiv:2007.11150), r²SCAN put the d states of Zn and Cd 1.6 to 3.2 eV too high.", "Energies are from the valence-band top, and states are counted down to −12 eV, or −17 for Cd 4d. A shell may have gaps between its marks, so its centre is a mean and needn't be a level. Weight in a distant band can pull a mark far out, and the centre too.", "The U lowers the filled states of the shell that it acts on and raises the empty ones, so these figures depend on its size.", "The shares of the highest filled and the lowest empty state are means over any states that are degenerate with them. Those within 0.3 eV can differ, since a flatter band nearby can outweigh that state.", "The rest of the states lies in shells that aren't named, such as most elements' outer s, or in no orbital, as between the atoms. Most metals' empty p shells aren't projected on, so their neighbours' counts and shares take in part of that weight.", "The remaining notes are on the crystal's structure and ground state.", "In our tests on oxides, the gap in r²SCAN with a U missed measured ones by 0.5 eV on average, and was about as often too wide as too narrow.", "r²SCAN+U can choose the wrong magnetic order, or give one to a crystal that really has none."], "caution": "The crystal's structure or ground state is in some doubt; see the notes after the results.", "values": {"filled_shells": {"Cd 4d": {"electrons_per_atom": 10.0, "centre_eV": -7.68, "lower_mark_eV": -8.2, "upper_mark_eV": -6.4}, "Cr 3d": {"electrons_per_atom": 4.0, "centre_eV": -2.45, "lower_mark_eV": -6.3, "upper_mark_eV": -0.3}, "P 3p": {"electrons_per_atom": 1.1, "centre_eV": -6.34, "lower_mark_eV": -9.9, "upper_mark_eV": -3.0}, "O 2p": {"electrons_per_atom": 5.0, "centre_eV": -3.98, "lower_mark_eV": -7.7, "upper_mark_eV": -1.5}}, "shares_within_0.3_eV_of_the_valence_band_top_percent": {"Cr 3d": 52, "O 2p": 44, "P 3p": 1, "the rest": 3}, "shares_within_0.3_eV_of_the_conduction_band_bottom_percent": {"Cr 3d": 65, "O 2p": 15, "P 3p": 2, "the rest": 18}, "shares_of_the_highest_filled_state_percent": {"O 2p": 50, "Cr 3d": 47, "P 3p": 1, "the rest": 3}, "shares_of_the_lowest_empty_state_percent": {"Cr 3d": 54, "O 2p": 9, "P 3p": 3, "the rest": 34}, "other_spins_edge_below_the_valence_band_top_eV": 1.07, "other_spins_edge_above_the_conduction_band_bottom_eV": 0.09, "top_and_bottom_have_opposite_spins": false}, "structure": {"cell": {"a": 4.758, "b": 6.928, "c": 7.724, "alpha": 90.28, "beta": 91.39, "gamma": 107.28}, "sites": [["Cd", "1a", 0, 0, 0], ["Cr", "1b", 0, 0, 0.5], ["Cr", "1e", 0.5, 0.5, 0], ["P", "2i", 0.046, 0.6247, 0.755], ["P", "2i", 0.3854, 0.7796, 0.2915], ["O", "2i", 0.1056, 0.8026, 0.6391], ["O", "2i", 0.1031, 0.3316, 0.0781], ["O", "2i", 0.1827, 0.9167, 0.2825], ["O", "2i", 0.1869, 0.558, 0.3402], ["O", "2i", 0.3208, 0.5663, 0.7925], ["O", "2i", 0.3839, 0.1776, 0.5676], ["O", "2i", 0.5009, 0.7671, 0.1077]], "relaxed_in": "r²SCAN+U (U = 1 eV on Cr)", "starting_structure": "a guess, made by putting other elements into another crystal's structure, and relaxing or resizing it with learned potentials"}, "ground_state": {"method": "r²SCAN+U", "program": "our DFT code", "energy_above_hull_meV_per_atom": 0, "magnetic_order": "ferromagnetic", "kind_of_order_is_decided_in_this_method": false}, "notes_on_the_results": {"notes": ["The remaining notes are on the crystal's structure and ground state.", "The magnetic order is undecided, since the lowest states are too close to rank with confidence.", "The gap depends on the order: in r²SCAN+U and on the same k-points, another state, with opposed spins and no net moment, has a gap that is 0.17 eV wider."]}, "run_times": {"this_property": ["Our DFT code, r²SCAN+U single point with density of states (21 atoms, 96 k-points, 756-point k-mesh for the density of states, spin-polarised): 3.1 min on 16 vCPUs (Intel Xeon)."]}}